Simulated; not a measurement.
{"formula": "CaEu2IrO6", "space_group": "P2_1/c", "property": "electric field gradients and quadrupole couplings", "method": {"name": "r²SCAN", "program": "dft", "known_error": "These runs use the DFT code's usual PAW data, as the ground state did."}, "notes": ["The gradients are for atoms at rest. Vzz is the tensor's principal value of largest size. A coupling is the size of eQVzz/h, for the isotope's tabulated quadrupole moment Q (Stone, IAEA, INDC(NDS)-0833, 2021). A site's number counts its element's sites in the structure's order.", "Spin–orbit coupling is left out, which can move the gradients at and beside Eu and Ir. In our tests it moved some heavy elements' by next to nothing, and Bi's in Bi₂Se₃ by over half.", "The gradients are those of the magnetic state, whose order, uneven filling of the orbitals or slight distortion can give a site a gradient or an asymmetry that the structure's symmetry forbids. Where it makes a site's atoms differ, the largest is given. An NQR line leaves out the hyperfine field of that order, which would split it.", "The gradient at Ir depends on how its open d shell is filled, which spin–orbit coupling, left out here, can change. In our tests on four salts of Fe with nearly degenerate d orbitals, the splittings were mostly 1.6 to 3 times too large.", "The remaining notes are on the crystal's structure and ground state.", "r²SCAN can make the volume of a compound of divalent Eu 5% too small. It also binds trivalent Eu too weakly, by about 0.6 eV for each Eu atom beyond its usual error, in our test against measurement.", "The magnetic orders were compared without spin–orbit coupling, which is strong on Ir, and can change which is lowest.", "r²SCAN can give a metal moments that are too large, or that the real one lacks, and can choose the wrong order."], "caution": "Some of these results are doubtful; see the notes after them.", "values": {"sites": {"Ca": {"Vzz_1e21_V_per_m2": -0.85, "asymmetry": 0.62, "isotope": "43Ca", "quadrupole_coupling_size_MHz": 0.842, "highest_NQR_line_MHz": 0.173}, "Eu": {"Vzz_1e21_V_per_m2": null}, "Ir": {"Vzz_1e21_V_per_m2": -10.9, "asymmetry": 0.36, "Vzz_axis": "at 74° to its shortest bond (to O)", "isotope": "191Ir", "quadrupole_coupling_size_MHz": 215, "highest_NQR_line_MHz": 110}, "O1": {"Vzz_1e21_V_per_m2": 8.09, "asymmetry": 0.2, "isotope": "17O", "quadrupole_coupling_size_MHz": 5.01, "highest_NQR_line_MHz": 1.49}, "O2": {"Vzz_1e21_V_per_m2": 6.38, "asymmetry": 0.15, "isotope": "17O", "quadrupole_coupling_size_MHz": 3.95, "highest_NQR_line_MHz": 1.18}, "O3": {"Vzz_1e21_V_per_m2": 7.21, "asymmetry": 0.56, "isotope": "17O", "quadrupole_coupling_size_MHz": 4.46, "highest_NQR_line_MHz": 1.27}}}, "structure": {"cell": {"a": 5.585, "b": 5.862, "c": 9.744, "beta": 124.24}, "sites": [["Ca", "2a", 0, 0, 0], ["Eu", "4e", 0.2712, 0.0644, 0.7513], ["Ir", "2d", 0.5, 0, 0.5], ["O", "4e", 0.1529, 0.0461, 0.2687], ["O", "4e", 0.2687, 0.681, 0.0556], ["O", "4e", 0.3929, 0.2164, 0.0654]], "relaxed_in": "r²SCAN", "starting_structure": "a guess, made by putting other elements into another crystal's structure, and relaxing or resizing it with learned potentials"}, "ground_state": {"method": "r²SCAN", "program": "dft", "energy_above_hull_meV_per_atom": 14, "magnetic_order": "ferrimagnetic"}, "notes_on_the_results": {"notes": ["In 10²¹ V/m², Vzz comes out as +11.7 (asymmetry 0.72) at Eu. That isn't given as a value, since the f shell isn't half full, and this calculation can't be relied on for which of its orbitals are filled.", "By Löwdin's projections in the DFT code, Ir's d orbitals hold 6.83 electrons, and dxy + dx²−y² − (dxz + dyz)/2 − dz² is −0.15, with z along the axis of Vzz. These counts move charge from anions to cations, so they compare only between sites with like neighbours, and to about 0.03 electron. A positive imbalance makes Vzz more positive, but uneven p orbitals, which aren't counted, often outweigh it.", "The gradient at Ir is less sure than the known error says.", "At Ca, O1, O2 and O3, a coarser mesh of k-points may change the gradient by up to a quarter, or by 0.04 × 10²¹ V/m² where it is small.", "The remaining notes are on the crystal's structure and ground state.", "Its Eu has a moment of about 6 μB, which marks it as trivalent, or nearly so. The real trivalent ion has no moment in its ground state, since its orbital moment, which is left out here, cancels its spin. r²SCAN also puts its one empty majority-spin 4f level at or just above the Fermi level, which closes any real gap or makes it far too narrow.", "r²SCAN puts europium's filled 4f states too high, which often closes a gap, and then makes its magnetic order unreliable. In that functional the crystal's electrons nearly fill whole bands, so the real one may well be a semiconductor."]}, "run_times": {"this_property": ["r²SCAN single point with electric field gradients (20 atoms, 756 k-points, spin-polarised): 2.0 min on 16 vCPUs (Intel Xeon).", "r²SCAN single point with electric field gradients on a coarser k-mesh as a check (20 atoms, 350 k-points, spin-polarised): 93 s on 16 vCPUs (Intel Xeon).", "r²SCAN single point (20 atoms, 360 k-points, spin-polarised): 4.4 min on 16 vCPUs (Intel Xeon).", "Together these used 2.1 vCPU-hours."]}}